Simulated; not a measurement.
{"formula": "Sr3IrAg", "space_group": "C2/m", "property": "magnetic ground state among collinear orders", "method": {"name": "r²SCAN", "program": "dft", "known_error": "On metals with no moment on V to Ni or in an f shell in our tests, it told rightly whether a magnet has a net moment or is an antiferromagnet in 4 of 7, gave moments to 7 of 18 that have no magnetic order, and made weak magnets' moments several times too large. Its competing phases and elements may have used any of our builds. Put on one zero, their energies agreed within 0.13 meV per atom in nine of ten, but about one magnetic run in fifty ended in another state."}, "notes": ["The moments are spins alone, and a site's is that within a sphere whose radius is about 0.4 of its atom's shortest bond.", "The values with spin–orbit coupling rest on a further run, with no atom moved and the spins started along c. All the others leave it out.", "The polarisation is averaged over about 0.1 eV.", "r²SCAN can give a metal moments that are too large, or that the real one lacks, and can choose the wrong order."], "caution": "Some of these results are doubtful; see the notes after them.", "values": {"magnetic_order": "ferromagnetic", "kind_of_order_is_decided_in_this_method": false, "net_moment_μB_per_formula_unit": 0.22, "magnetisation_T": 0.014, "site_moments_μB": {"Ir": 0.26}, "spin_polarisation_at_fermi_level_percent": 4, "with_spin_orbit": {"sizes_of_spin_moments_μB": {"Ir": 0.23}, "net_spin_moment_μB_per_formula_unit": 0.18}, "without_it_on_the_same_k_points": {"sizes_of_spin_moments_μB": {"Ir": 0.27}, "net_spin_moment_μB_per_formula_unit": 0.23}, "list_of_orders": [{"order": "parallel spins", "energy_meV_per_magnetic_atom": 0}, {"order": "spins opposed in none of the Ir–Ir pairs at 4.48 Å, none at 7.95 Å and all at 8.66 Å", "energy_meV_per_magnetic_atom": 1.2}, {"order": "spins opposed in none of the Ir–Ir pairs at 4.48 Å, all at 7.95 Å and none at 8.66 Å", "energy_meV_per_magnetic_atom": 6.1}, {"order": "spins opposed in none of the Ir–Ir pairs at 4.48 Å, all at 7.95 Å and all at 8.66 Å", "energy_meV_per_magnetic_atom": 9.7}]}, "structure": {"cell": {"a": 17.296, "b": 4.481, "c": 8.974, "beta": 90.53}, "sites": [["Sr", "4i", 0.067, 0, 0.1895], ["Sr", "4i", 0.2335, 0, 0.8046], ["Sr", "4i", 0.3963, 0, 0.4358], ["Ir", "4i", 0.2289, 0, 0.4638], ["Ag", "4i", 0.4221, 0, 0.0713]], "relaxed_in": "r²SCAN", "starting_structure": "a calculated one from the Alexandria database"}, "ground_state": {"method": "r²SCAN", "program": "dft", "energy_above_hull_meV_per_atom": 57}, "notes_on_the_results": {"notes": ["By their coarse meshes of k-points, the list's energies can be several meV off.", "The magnetic order is undecided, since the lowest states are too close to rank with confidence. The values are for one of them.", "This is the lowest state found from 12 collinear starts. The list's distances and energies, per Ir, are from rougher runs with fewer k-points, on the structure relaxed from parallel spins. With the full k-points, and relaxed only where that promised a gain, the best other state lies 1.3 meV per Ir higher. The list leaves out further states, from +19.7 up."]}}